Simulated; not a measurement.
{"formula": "CdSb2O6", "space_group": "P-31m", "property": "band gap", "method": {"name": "HSE06, without phonons or spin–orbit coupling, but for the values that name the coupling", "program": "dft", "known_error": "In our tests on 31 oxides and halides of Zn, Cd, Ga, In, Ge, Sn or Sb, HSE06's gap was nearly always narrower than the measured one, by 0.55 eV on average."}, "notes": ["HSE06's band edges were sought on its k-mesh, at points where the ground state's bands lie at or near their edges, and where its own levels pointed to a narrower gap. So a place that symmetry doesn't fix is usually taken from those bands, and is only rough.", "The change that spin–orbit coupling makes to the gap is from HSE06 made self-consistent with it.", "Coordinates of k are in the reciprocal axes of the conventional cell."], "structure": {"cell": {"a": 5.26, "c": 4.827}, "sites": [["Cd", "1a", 0, 0, 0], ["Sb", "2d", "1/3", "2/3", 0.5], ["O", "6k", 0.3657, 0, 0.2764]], "relaxed_in": "r²SCAN", "starting_structure": "a calculated one from the Materials Project"}, "values": {"band_gap_eV": 3.53, "gap_type": "indirect", "valence_top_at": "near k = (0.33, 0.33, 0.17)", "conduction_bottom_at": "Γ", "least_direct_gap_eV": 3.84, "least_direct_gap_at": "Γ", "band_gap_with_spin_orbit_eV": 3.53, "least_direct_gap_with_spin_orbit_eV": 3.84}, "measured": ["The measured optical gap is 3.48 eV, at an unstated temperature, from a diffuse-reflectance Tauc plot, on a powder, taken here to be of the form with space group P-31m (Claes et al., Chemistry of Materials, 2026).", "A measured optical gap includes the effect of vibrations, which usually narrow it, by as much as 1 eV in the widest gaps. The exciton's binding lowers it too, and only some calculations include that. It can lie above a calculated one where the gap is indirect or forbidden, or where it is read from a Tauc plot, which depends on the kind of transition that is assumed.", "Measured: band gap 3.48 eV (powder, diffuse reflectance)."], "ground_state": {"method": "r²SCAN", "program": "dft", "energy_above_hull_meV_per_atom": 0, "band_gap_eV": 2.42, "band_gap_with_spin_orbit_eV": 2.43, "magnetic_order": "none"}, "run_times": {"this_property": ["HSE06 single point with band energies, 2 runs (9 atoms): 9 s (4×4×4 k-mesh, bands at 2 k-points) and 11 s (96 k-points, bands at 1 k-point) on 16 vCPUs (AMD EPYC).", "HSE06+SOC single point with band energies (9 atoms, 4×4×4 k-mesh, bands at 2 k-points): 66 s on 16 vCPUs (AMD EPYC).", "Together these used 23 vCPU-minutes."]}}